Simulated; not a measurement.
{"material": "amorphous La₂₂Ta₂₂Te₅₆ oxide", "family": "optical oxide films and glasses", "design": {"base": "Te", "second": "Ta", "second_percent": 22, "third": "La", "third_percent": 22, "fourth": null, "fourth_percent": 0}, "nominal_atomic_percent": {"La": 7.33, "O": 66.67, "Ta": 7.33, "Te": 18.67}, "method": "One cell of this glass, which learned potentials quenched from the melt and DFT then relaxed. One cell's values scatter about the glass's. Springs kept the hot anions from pairing. So fast a quench leaves more disorder than a real glass has, and the composition may really crystallise or unmix. VASP then calculated the cells in r²SCAN+rVV10 at one k-point, without spin. A cell counts as relaxed if no force is over 0.15 eV/Å. A learned potential proposes how the ions follow a strain or a field, and directions in which it slides are pinned. That can leave one cell's modulus a fifth too high. The moduli are Voigt's averages, an upper bound. Neighbours are counted within 1.32 times the cation's usual distance to its three nearest anions, and their means are over the cations. The mean bond length averages each kind of bond's median. The formation energy is from the elements' crystals and molecules, whose runs had their own cutoff and k-meshes, with no correction. The electrons' responses are plain r²SCAN's. The spectrum is of independent electrons on a finer mesh, with the empty bands raised by HSE06's shift. Tauc's line is fitted where α is 30,000 to 200,000 per cm, and no gap is given where it ends well below the cells' lowest transitions. The index is at 633 nm, from ε∞ in a finite field, with that spectrum's dispersion.", "check_against_measurements": {"summary": "Against measurements on dense films and bulk glasses of oxides and oxynitrides, this method's mean error, and its root-mean-square error in a change, were: density 1% low and 5% (45 cases); Young's modulus 18% low and 21% (29 cases); index 1% high and 3% (34 cases); dielectric constant κ 3% low and 37% (76 cases); Tauc gap 13% low and 23% (31 cases, and 1 with no value). Over amorphous materials of all sorts, they were 1% high and 2% for 50 bond lengths, and 1% high and 13% for 53 coordination numbers. No formation energy or thermal conductivity was compared.", "properties": {"density": {"bar": "met", "least_change_taken_as_resolved": "12%"}, "Young's modulus": {"bar": "missed, with an error in a change of 21% (23% among films), against a bar of 11% and 64% for predicting no change", "least_change_taken_as_resolved": "26%"}, "refractive index": {"bar": "missed, with an error in a change of 4.1% among films, against a bar of 3.5% and 19% for predicting no change", "least_change_taken_as_resolved": "7%"}, "dielectric constant κ": {"bar": "missed, with an error in a change of 37% (45% among films), against a bar of 15% and 90% for predicting no change", "least_change_taken_as_resolved": "57%"}, "Tauc gap": {"bar": "missed, with an error in a change of 23%, against a bar of 9% and 39% for predicting no change", "least_change_taken_as_resolved": "26%"}, "mean bond length": {"bar": "missed, with an error in a change of 2.7% among films, against a bar of 2% and 22% for predicting no change", "least_change_taken_as_resolved": "4%"}, "mean coordination number": {"bar": "missed, with an error in a change of 13% (15% among films), against a bar of 10% and 69% for predicting no change", "least_change_taken_as_resolved": "17%"}}}, "atoms_in_the_cell": {"La": 7, "O": 64, "Ta": 7, "Te": 18}, "density_g_per_cm3": 6.025, "youngs_modulus_gpa": 53.579, "mean_coordination": 5.312, "mean_bond_length_angstrom": 2.155, "formation_energy_ev_per_atom": -2.141, "bulk_modulus_gpa": 40.923, "shear_modulus_gpa": 20.9, "failures": [], "structure_from_the_learned_potential": {"cubic_cell_side_angstrom": 11.449, "positions_angstrom": {"La": [[5.882, 1.176, 8.895], [3.653, 11.439, 6.152], [9.744, 6.887, 7.193], [1.707, 1.381, 9.422], [2.347, 6.834, 6.27], [4.465, 4.682, 3.08], [0.025, 3.927, 5.222]], "O": [[0.87, 6.024, 7.975], [6.139, 1.413, 6.376], [7.735, 8.37, 6.807], [3.288, 5.917, 10.461], [7.275, 0.33, 10.692], [8.56, 7.319, 2.189], [9.23, 2.374, 2.843], [4.715, 0.846, 4.058], [9.485, 4.701, 4.082], [4.324, 8.77, 5.874], [1.251, 10.024, 2.304], [5.673, 6.14, 1.673], [6.663, 10.894, 2.767], [5.357, 8.215, 8.387], [11.343, 6.348, 5.201], [3.613, 4.994, 7.71], [5.822, 5.647, 9.643], [6.372, 3.337, 1.997], [8.24, 2.1, 7.953], [1.733, 3.696, 9.702], [10.752, 5.032, 10.147], [2.503, 8.609, 7.934], [3.632, 2.02, 7.668], [10.786, 8.561, 3.62], [4.439, 10.56, 8.247], [10.973, 2.244, 8.641], [7.173, 10.641, 8.271], [0.022, 11.189, 4.613], [10.725, 7.905, 9.299], [10.287, 4.53, 7.279], [0.806, 6.923, 0.022], [6.699, 8.656, 1.187], [8.921, 10.063, 0.765], [8.834, 7.118, 4.846], [2.856, 3.032, 2.428], [1.493, 11.36, 7.402], [2.468, 4.722, 5.144], [0.385, 2.246, 3.492], [5.342, 1.099, 1.266], [8.576, 0.127, 4.463], [2.069, 10.278, 9.788], [0.658, 8.921, 6.176], [2.542, 2.011, 5.125], [5.997, 3.537, 8.099], [8.411, 4.882, 1.453], [9.87, 11.18, 9.788], [1.358, 3.41, 7.138], [2.827, 5.995, 1.817], [6.572, 8.317, 3.854], [10.171, 1.951, 5.738], [6.095, 10.55, 5.633], [2.215, 7.911, 4.126], [6.87, 5.202, 3.953], [1.164, 0.715, 0.411], [4.564, 6.694, 4.405], [6.347, 2.82, 10.667], [3.81, 1.257, 10.487], [4.922, 10.261, 10.903], [8.577, 6.517, 9.508], [7.093, 2.434, 4.279], [4.937, 3.734, 5.537], [2.643, 10.342, 4.452], [7.645, 5.555, 7.309], [10.463, 0.128, 2.176]], "Ta": [[6.48, 0.518, 4.382], [8.114, 3.896, 3.007], [0.278, 4.377, 8.554], [10.114, 0.953, 3.88], [6.301, 9.413, 7.214], [3.164, 3.424, 6.415], [0.878, 9.537, 4.307]], "Te": [[4.224, 4.505, 9.463], [10.275, 6.67, 3.593], [6.708, 3.226, 6.2], [3.862, 9.099, 9.419], [10.274, 6.791, 10.711], [7.536, 4.849, 9.033], [6.983, 1.969, 0.727], [9.806, 1.192, 7.568], [3.968, 0.064, 0.473], [6.8, 6.842, 5.007], [7.932, 9.406, 2.467], [0.136, 10.674, 0.921], [0.92, 9.717, 8.145], [4.062, 8.554, 3.986], [1.896, 5.388, 0.353], [7.232, 6.68, 0.895], [2.153, 1.546, 3.254], [8.359, 10.248, 10.346]]}}, "structure_relaxed_by_dft": {"cubic_cell_side_angstrom": 11.529, "positions_angstrom": {"La": [[5.978, 1.254, 8.957], [3.713, 11.435, 6.204], [9.946, 6.956, 7.206], [1.731, 1.366, 9.482], [2.349, 6.898, 6.184], [4.471, 4.661, 3.119], [11.496, 3.95, 5.244]], "O": [[0.911, 6.022, 7.958], [6.157, 1.44, 6.392], [8.084, 8.549, 6.882], [3.348, 5.9, 10.515], [7.349, 0.452, 10.78], [8.615, 7.37, 2.248], [9.32, 2.475, 2.943], [4.682, 0.735, 4.083], [9.486, 4.776, 4.156], [4.182, 9.026, 5.584], [1.142, 10.167, 2.397], [5.734, 6.214, 1.838], [6.529, 10.868, 2.843], [5.601, 8.328, 8.248], [11.376, 6.395, 5.183], [3.63, 5.005, 7.751], [5.866, 5.718, 9.594], [6.354, 3.412, 2.001], [8.294, 2.159, 7.982], [1.719, 3.676, 9.731], [10.84, 5.035, 10.161], [2.723, 8.709, 7.86], [3.652, 2.037, 7.751], [10.787, 8.56, 3.615], [4.706, 10.649, 8.281], [11.02, 2.268, 8.683], [7.474, 10.825, 8.437], [11.073, 11.006, 4.715], [10.865, 7.876, 9.332], [10.37, 4.568, 7.299], [0.849, 6.884, 11.503], [6.74, 8.67, 1.246], [8.782, 10.349, 0.985], [8.854, 7.168, 4.879], [2.826, 3.063, 2.596], [1.523, 11.395, 7.497], [2.394, 4.715, 5.229], [0.461, 2.045, 3.766], [5.393, 1.116, 1.219], [8.493, 0.234, 4.303], [2.359, 10.273, 9.769], [0.692, 8.913, 6.27], [2.693, 1.985, 5.196], [6.047, 3.586, 8.101], [8.415, 4.914, 1.541], [9.986, 11.197, 10.148], [1.312, 3.34, 7.155], [2.892, 5.987, 1.772], [6.472, 8.232, 3.913], [10.16, 1.939, 5.798], [6.263, 10.625, 5.734], [2.174, 8.122, 4.063], [6.883, 5.237, 4.103], [1.173, 0.535, 0.267], [4.38, 6.663, 4.496], [6.358, 2.925, 10.75], [3.859, 1.225, 10.536], [5.043, 10.335, 10.932], [8.656, 6.545, 9.581], [7.024, 2.464, 4.256], [4.924, 3.757, 5.576], [2.191, 10.844, 4.642], [7.752, 5.646, 7.319], [10.599, 0.322, 2.123]], "Ta": [[6.49, 0.521, 4.422], [8.135, 3.915, 3.102], [0.302, 4.379, 8.567], [10.185, 0.934, 3.909], [6.66, 9.6, 7.321], [3.144, 3.414, 6.482], [0.82, 9.605, 4.341]], "Te": [[4.309, 4.544, 9.474], [10.3, 6.719, 3.562], [6.684, 3.265, 6.21], [4.076, 9.178, 9.385], [10.393, 6.789, 10.741], [7.618, 4.943, 9.034], [6.994, 2.086, 0.738], [9.847, 1.238, 7.613], [4.055, 0.028, 0.42], [6.935, 6.863, 5.134], [7.884, 9.507, 2.542], [0.057, 10.738, 0.954], [1.086, 9.701, 8.184], [4.146, 8.42, 3.826], [1.957, 5.382, 0.314], [7.271, 6.708, 0.994], [2.27, 1.473, 3.37], [8.379, 10.406, 10.578]]}}, "run_times": ["melt and quench on the learned potential PET-MAD-S 1.6 (with VASP's single points, to correct its pressure), 6 runs (96 to 102 atoms): 7,260 to 7,809 s each on 4 vCPUs (AMD EPYC).", "r²SCAN+rVV10 relaxation in VASP, 6 runs (96 to 102 atoms): 944 to 4,084 s each on 16 vCPUs (AMD EPYC, Intel Xeon).", "r²SCAN response to a field in VASP, 4 runs (96 to 102 atoms): 1,456 to 4,904 s each on 16 vCPUs (AMD EPYC, Intel Xeon).", "r²SCAN response to a field in VASP (again, by damped steps, as the Born charges had missed their sum rule) (99 atoms): 7,509 s on 16 vCPUs (AMD EPYC).", "r²SCAN+rVV10 force constants in VASP, 4 runs (96 to 102 atoms): 631 to 1,567 s each on 16 vCPUs (AMD EPYC, Intel Xeon).", "r²SCAN+rVV10 elastic constants in VASP, 6 runs (96 to 102 atoms): 1,095 to 1,727 s each on 16 vCPUs (AMD EPYC, Intel Xeon).", "HSE06 levels in VASP, 4 runs (96 to 102 atoms): 346 to 447 s each on 16 vCPUs (AMD EPYC, Intel Xeon).", "r²SCAN optical spectrum in VASP, 4 runs (96 to 102 atoms): 645 to 1,144 s each on 16 vCPUs (AMD EPYC, Intel Xeon)."]}